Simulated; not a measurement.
{"formula": "Ag2HgGeS4", "space_group": "Pc", "property": "point defect", "of": {"defect": "Fe on Ge's site"}, "method": {"name": "DD-RSH-CAM supercell at one k-point, with the atoms held where r²SCAN left them after a search in PBEsol, and corrected for its size", "program": "VASP 6.6.1, with our DFT code for the band gap and the permittivities, and pydefect 0.10.1 for the correction", "known_error": "Only four levels of V to Ni in semiconductors were checked, which were 0.5 eV from measured ones on average and up to 1.2."}, "notes": ["Charges from +2 to −4 were calculated, in a supercell of 48 atoms whose images lie 9.6 Å apart. There, at one mean-value k-point, away from Γ, VASP relaxed 32 defect structures with PBEsol, and then, with r²SCAN, the best at each charge that the defect held. A relaxation stops, often at its first step in the second functional, once it is predicted to gain under 4 meV more in the first or 8 meV in the second, and that gain is counted. One that runs out of steps may have up to 50 meV left. The size correction (after Kumagai and Oba) uses a static permittivity of 12.0 to 13.4 by axis.", "The remaining notes are on the crystal's structure and ground state.", "r²SCAN puts Cu's and Ag's filled d levels too high, so such a compound's gap is typically 0.6 to 1.1 eV too narrow, and can close."], "caution": "Some of these results are doubtful; see the notes after them.", "structure": {"cell": {"a": 6.661, "b": 6.928, "c": 10.405, "beta": 129.46}, "sites": [["Ag", "2a", 0, 0.1512, 0], ["Ag", "2a", 0.2283, 0.317, 0.7537], ["Hg", "2a", 0.7211, 0.3116, 0.2383], ["Ge", "2a", 0.491, 0.1822, 0.4975], ["S", "2a", 0.1596, 0.1835, 0.5001], ["S", "2a", 0.3676, 0.3322, 0.267], ["S", "2a", 0.6081, 0.1179, 0.9922], ["S", "2a", 0.8278, 0.3295, 0.7285]], "relaxed_in": "r²SCAN", "starting_structure": "a calculated one from the Materials Project"}, "values": {"stable_charges": null, "transition_levels": null}, "ground_state": {"method": "r²SCAN", "program": "our DFT code", "energy_above_hull_meV_per_atom": 0, "magnetic_order": "none"}, "notes_on_the_results": {"notes": ["VASP then ran DD-RSH-CAM on five of the defect's structures and on the perfect cell, with the atoms held. Those are the states that were stable in r²SCAN or might become so, and the hybrid hasn't tested any other charge. The valence-band top is the perfect cell's highest level, moved by r²SCAN's step from its k-point to the true top, and the gap of 1.9 eV is DD-RSH-CAM's by our DFT code. These values leave out spin–orbit coupling, which narrows the ground state's gap by 0.02 eV. DD-RSH-CAM's share of exact exchange falls from 100% at short range to 14% at long range, which is the inverse of the crystal's electronic permittivity, and is half way between at 0.4 Å.", "Its levels in DD-RSH-CAM aren't settled, since at a charge of 0 a carrier has a wide orbital, which in so small a cell gains up to 0.2 eV too much by exchange with itself.", "Counting from the valence-band top, the study from r²SCAN's energies, in HSE06's gap of 1.5 eV, has (+2/−1) at 0.41 eV. That puts (+2/−1) 1.13 eV below HSE06's conduction-band bottom. Not all of that study's levels are settled.", "These further numbers aren't settled. By DD-RSH-CAM's own states, at +2, +1, 0, −1 and −2, (0/−1) lies 0.31 eV above the valence-band top. The energy of so spread a hole depends on the cell. At its one k-point, the perfect crystal's highest filled level lies 0.15 eV below the valence-band top, and the hole gains up to 0.24 eV by exchange with itself."]}, "run_times": {"this_property": ["Our DFT code, r²SCAN DFPT permittivity and Born charges with their ground state (16 atoms, 72 k-points, 294-point k-mesh for the density and further k-points of its own for the field's response): 6.9 min on 16 vCPUs (AMD EPYC).", "Our DFT code, RPA@r²SCAN dielectric matrix at one q-point with its ground state (16 atoms, 2 k-points, 1,547 empty bands, 150 eV screening cutoff): 43 s on 16 vCPUs (AMD EPYC).", "Our DFT code, DD-RSH-CAM single point (16 atoms, 54 k-points): 3.6 min on 32 vCPUs (AMD EPYC).", "Our DFT code, DD-RSH-CAM's screened stand-in single point with band energies (16 atoms, 54 k-points, bands at 1 k-point): 3.7 min on 32 vCPUs (AMD EPYC).", "Our DFT code, HSE06 single point with band energies (16 atoms, 54 k-points, bands at 1 k-point): 2.2 min on 32 vCPUs (AMD EPYC).", "Our DFT code, r²SCAN single point with band energies (16 atoms, 54 k-points, bands at 4 k-points): 20 s on 4 vCPUs (AMD EPYC 9R45).", "Our DFT code, r²SCAN DFPT Γ-point phonons, permittivity and Born charges with their ground state (16 atoms, 72 k-points, 294-point k-mesh for the density and further k-points of its own for the field's response): 9.4 min on 16 vCPUs (Intel Xeon).", "pydefect, finite-size charge corrections, 38 runs: 2 to 5 s each on 4 vCPUs (AMD EPYC), summing to 83 s.", "Its runs, timed or not, include those on the perfect crystal, and the semilocal search for the defect's structures."]}}